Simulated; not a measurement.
{"formula": "CuCoAlO4", "space_group": "P4_122", "property": "band gap", "method": {"name": "HSE06, without phonons or spin–orbit coupling", "program": "dft", "known_error": "In our tests on nine magnetic oxides of copper, HSE06's gap was always wider than the measured one, by 1.4 eV on average."}, "notes": ["The least direct gap is taken within one spin.", "If this gap lies between the filled and the empty d levels of Co, HSE06 may overstate it, since in pyrite it sets such levels over 1 eV farther apart than GW does (Zhang and Jiang, 2021, Front. Chem. 9, 747972).", "HSE06's band edges were sought on its k-mesh, at points where the ground state's bands lie at or near their edges, and where its own levels pointed to a narrower gap. So a place that symmetry doesn't fix is usually taken from those bands, and is only rough.", "Excitations within a partly filled d shell can absorb light far below this gap.", "Coordinates of k are in the reciprocal axes of the conventional cell.", "The remaining notes are on the crystal's structure and ground state.", "r²SCAN binds monovalent Cu in oxides too weakly against divalent Cu and the metal, by about 0.1 eV for each Cu atom in our test against measurement. So it makes Cu₂O unstable against CuO and Cu, though the real one is stable.", "r²SCAN+U can choose the wrong magnetic order, or give one to a crystal that really has none."], "caution": "The crystal's structure or ground state is in some doubt; see the notes after the results.", "structure": {"cell": {"a": 5.631, "c": 8.239}, "sites": [["Cu", "4c", 0.248, 0.248, 0.375], ["Co", "4a", 0, 0.2533, 0], ["Al", "4b", 0.5, 0.2517, 0], ["O", "8d", 0.0261, 0.2487, 0.7679], ["O", "8d", 0.2566, 0.4809, 0.9806]], "relaxed_in": "r²SCAN+U (U = 2.3 eV on Co)", "starting_structure": "a calculated one from the Open Quantum Materials Database"}, "values": {"band_gap_eV": 2.52, "gap_type": "indirect", "valence_top_at": "X", "conduction_bottom_at": "M", "least_direct_gap_eV": 2.68, "least_direct_gap_at": "near k = (0.5, 0.25, 0)", "sizes_of_the_largest_moments_within_atomic_spheres_μB": {"Cu": 0.78}}, "ground_state": {"method": "r²SCAN+U", "program": "dft", "energy_above_hull_meV_per_atom": 52, "band_gap_eV": 0.0, "magnetic_order": "ferromagnetic"}, "notes_on_the_results": {"notes": ["Both edges belong to the minority spin.", "The structure was relaxed as a metal's, since r²SCAN+U leaves it no gap.", "The remaining notes are on the crystal's structure and ground state.", "One compound that might be among its lowest competing phases, Cu₅Co₁₉O₃₂ (structure by analogy, space group R3m, with 56 atoms in its primitive cell), went uncalculated, so the energy above the hull may be too low.", "The crystal comes out as a metal with its U, which suits insulators: a U favours moments, and an order of charges or orbitals that would open a gap can be missed."]}, "run_times": {"this_property": ["HSE06 single point with band energies, 2 runs (28 atoms, 64 k-points, bands at 6 k-points, spin-polarised): 2.0 to 5.9 min each on 16 vCPUs."]}}